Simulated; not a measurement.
{"material": "amorphous SiO₂/largely crystalline HfO₂ with an oxide layer of 75% Ti and 25% Bi", "family": "dipole layers between amorphous silica and largely crystalline hafnia", "design": {"dopant": "Ti", "codopant": "Bi", "share": 25}, "added_cations_1e14_per_cm2": {"Bi": 1.81, "Ti": 5.44}, "method": "Learned potentials made this structure. NEP89 quenched the two films, and PET-MAD relaxed them, and then, with every mass set to 25 u, melted the middle of the stack at 5000 K, held it at 3200 K for 4.5 ps, cooled it to 1400 K in 9 ps and then to 100 K, and relaxed it. r²SCAN at 500 eV (PAW, Γ point, dipole correction) then relaxed it for up to 12 steps, towards 0.12 eV/Å. Atoms tagged 0 stayed where the potentials put them, and those tagged 2 moved as one body. The undoped stacks' and crystalline oxides' values were calculated beforehand in the DFT code, with the same PAW files. A threshold shift is the vacuum step of a blank, which is the same stack with a layer of HfO₂, less this stack's.", "check_against_measurements": "This method missed its check: for six elements, differences between mean shifts were 0.32 V off, where 0.25 was allowed and predicting no change gives 0.44. That supports a large change's direction, and not its size. The other quantities are unchecked. No measured shift was compared for Bi. Measured with Ti alone, in other stacks: about +0.25 V for 1 nm of its oxide (Maeng et al., Applied Physics Letters 96, 082905, 2010).", "limits": "There is no silicon channel, gate metal or fixed charge, and the layer was put at the interface by hand. The potentials have no explicit long-range electrostatics. PET-MAD's energies favour large dipoles more than r²SCAN's do, so it probably exaggerates differences between layers. The slab's free faces can set its gap. The melt's height is fixed by an assumed volume for each oxide, which the added thickness mostly repeats.", "note": "This is one small glass. Its step scatters from glass to glass by 0.6 to 1.2 V, depending on the layer, so only the mean of many is a prediction. A state's shares are as the DFT code divides it among the atoms, and another division would give other shares.", "zero_of_the_shifts": "The blank only adds HfO₂ to HfO₂, which should shift nothing, yet its vacuum step lies 0.26 ± 0.05 V from that of the stack with no layer, for an unknown cause. So the zero of these shifts is unsure by about that much, and those from the blank were mostly more negative than the measured ones.", "threshold_shift_of_all_cells_V": {"mean": -0.28, "standard_error": 0.057, "cells": 126, "mean_from_the_stack_with_no_layer": -0.018}, "r2SCAN": {"vacuum_step_hafnia_less_silica_eV": -0.704, "slab_gap_eV": 3.401, "highest_filled_state_shares": {"O": 0.94, "Si": 0.0, "Hf": 0.04, "Ti": 0.0, "Bi": 0.01}, "lowest_empty_state_shares": {"O": 0.21, "Si": 0.0, "Hf": 0.02, "Ti": 0.77, "Bi": 0.01}, "threshold_shift_V": -0.915, "largest_force_left_eV_per_angstrom": 0.098, "dopants": {"Bi": {"effective_coordination_number": 3.53, "oxygen_bond_angstrom": 2.187, "share_of_its_oxygens_on_Si": 0.29, "share_of_its_oxygens_on_Hf": 0.57}, "Ti": {"effective_coordination_number": 4.13, "oxygen_bond_angstrom": 1.845, "share_of_its_oxygens_on_Si": 0.15, "share_of_its_oxygens_on_Hf": 0.55}}, "Si_O_Si_bridges": 44, "oxygens_on_one_Si": 8, "O_O_bonds": 0}, "structure_from_the_learned_potentials": {"cell_angstrom": [10.5, 10.5, 30.0], "elements": "O O O O O O Si Si O Si Si O Si Si O O O Si O O O O O Si O Si O O O O O O Si O O Si Si Si O Si O O O O Si O O O Si O O Si Si Si O Si O O O Si O Si O O O Si O O O Si O O O Hf O Hf O O Hf O O O O O Hf Hf O O O O O O Hf O Hf O O O O Hf O O O O O O Hf Hf Hf Hf O O Hf O O O Hf Hf O O O Hf O O O Hf Hf Hf O Hf O O O Hf Hf O O Hf O O O O O Hf Ti O Bi O O O O O O Ti O Ti Ti O O O Ti O O Bi O O Ti", "tags": "01001011010111000000111110000110010111011001010100001110001000111111111121122112221212221211211211112221111212112222212221212222212112111211211111111111111111111111111", "positions_angstrom": [[6.141, 8.973, 7.789], [10.05, 3.428, 12.21], [9.391, 1.949, 9.549], [10.166, 5.298, 6.743], [0.834, 7.728, 10.403], [6.963, 2.756, 8.902], [8.325, 3.191, 9.635], [3.589, 9.662, 13.571], [1.742, 6.793, 5.971], [4.46, 8.736, 10.934], [8.683, 5.002, 7.349], [8.966, 0.45, 11.63], [8.479, 3.541, 12.552], [4.646, 0.9, 17.493], [5.403, 3.307, 6.944], [3.148, 7.397, 8.148], [1.824, 9.548, 8.472], [3.17, 6.574, 6.743], [3.683, 3.306, 8.922], [4.172, 9.455, 9.538], [5.92, 9.154, 11.519], [8.071, 2.247, 13.437], [9.161, 6.809, 11.625], [3.424, 3.421, 10.507], [4.422, 7.161, 10.649], [0.199, 6.823, 6.493], [8.494, 9.266, 7.065], [4.538, 7.1, 6.015], [6.724, 8.22, 5.494], [3.874, 2.252, 11.557], [3.458, 7.412, 16.979], [7.877, 6.436, 7.128], [0.592, 8.653, 9.059], [1.805, 3.537, 10.63], [10.077, 9.801, 9.542], [9.04, 0.418, 10.02], [0.286, 6.968, 11.736], [6.389, 8.974, 13.067], [7.638, 0.006, 9.303], [7.738, 6.335, 12.263], [5.07, 9.114, 13.991], [3.407, 5.007, 6.995], [8.854, 4.558, 8.923], [1.031, 5.539, 11.98], [5.357, 8.448, 6.432], [8.026, 4.981, 13.143], [4.016, 9.436, 6.774], [5.062, 5.109, 18.831], [8.147, 7.855, 6.283], [7.968, 3.675, 6.664], [6.979, 1.038, 6.956], [7.304, 10.127, 7.777], [3.405, 2.286, 13.122], [5.222, 5.796, 10.399], [7.374, 10.159, 13.507], [4.506, 4.257, 7.91], [0.11, 7.644, 7.895], [5.345, 5.358, 8.824], [7.14, 7.529, 13.204], [3.329, 9.028, 8.223], [9.567, 7.525, 5.515], [6.842, 2.643, 7.292], [7.772, 3.417, 11.118], [1.91, 3.083, 13.134], [10.116, 4.936, 17.8], [8.585, 0.698, 13.185], [4.272, 4.681, 11.082], [3.392, 0.748, 13.584], [6.682, 5.99, 11.078], [1.05, 3.927, 12.009], [0.651, 7.712, 13.131], [3.342, 9.118, 12.047], [10.355, 3.576, 24.504], [3.576, 8.779, 18.375], [1.716, 5.322, 19.084], [10.353, 10.267, 22.979], [5.103, 9.149, 22.692], [6.624, 2.508, 20.267], [5.26, 6.55, 20.338], [5.103, 6.427, 22.492], [5.104, 3.897, 22.682], [6.851, 3.578, 24.502], [7.595, 8.958, 16.463], [8.603, 9.152, 22.686], [4.959, 1.322, 20.423], [6.853, 5.016, 22.972], [10.356, 6.383, 24.444], [10.351, 1.134, 24.456], [10.18, 10.487, 20.792], [1.602, 9.147, 22.687], [1.643, 8.261, 18.828], [1.955, 2.085, 15.908], [1.602, 7.675, 24.076], [3.316, 0.088, 20.834], [3.294, 4.041, 19.086], [8.604, 3.902, 22.69], [7.112, 3.242, 17.188], [3.626, 7.788, 20.219], [10.254, 5.235, 20.758], [6.979, 9.341, 19.278], [5.111, 1.176, 22.495], [8.603, 6.429, 22.49], [3.35, 8.823, 24.506], [6.814, 0.053, 20.889], [3.471, 5.327, 20.85], [3.091, 6.023, 14.588], [6.888, 4.052, 18.926], [1.603, 2.428, 24.081], [8.608, 6.68, 20.349], [5.102, 7.676, 24.079], [5.807, 6.158, 15.982], [1.285, 0.357, 18.853], [10.355, 5.014, 22.973], [3.354, 6.38, 24.448], [1.608, 6.424, 22.49], [10.351, 8.824, 24.503], [3.353, 10.261, 22.978], [10.429, 9.31, 19.118], [6.852, 6.384, 24.447], [6.854, 8.825, 24.505], [8.604, 1.182, 22.495], [1.698, 1.474, 20.44], [1.605, 3.895, 22.686], [5.742, 0.942, 16.373], [3.354, 3.574, 24.503], [3.354, 5.013, 22.973], [8.602, 7.679, 24.074], [5.105, 2.43, 24.077], [3.356, 1.132, 24.447], [8.609, 1.628, 20.423], [1.599, 1.175, 22.498], [6.898, 5.254, 20.865], [10.4, 7.746, 20.534], [6.853, 10.267, 22.98], [7.208, 7.069, 16.998], [10.488, 2.525, 20.712], [5.649, 7.904, 18.47], [8.604, 2.429, 24.081], [4.442, 2.243, 18.413], [8.763, 3.407, 19.384], [6.858, 1.134, 24.455], [1.588, 2.84, 18.765], [3.394, 2.678, 20.648], [1.755, 6.802, 20.374], [2.388, 3.653, 15.275], [0.73, 4.541, 15.071], [7.87, 1.43, 16.597], [3.34, 10.479, 17.23], [6.92, 7.849, 20.696], [3.997, 3.194, 14.305], [7.738, 5.906, 18.593], [10.46, 9.954, 16.984], [0.756, 7.192, 15.969], [0.075, 3.995, 19.336], [5.228, 10.431, 18.809], [1.82, 7.349, 14.528], [0.909, 1.195, 17.184], [8.677, 6.396, 15.825], [9.694, 0.379, 14.289], [10.001, 2.144, 17.229], [4.061, 5.962, 16.173], [8.277, 0.461, 18.752], [2.55, 8.988, 14.596], [9.485, 8.971, 15.37], [8.652, 8.241, 18.802], [3.229, 4.407, 16.83], [10.264, 5.595, 16.187]]}, "structure_after_r2SCAN": {"cell_angstrom": [10.5, 10.5, 30.0], "elements": "O O O O O O Si Si O Si Si O Si Si O O O Si O O O O O Si O Si O O O O O O Si O O Si Si Si O Si O O O O Si O O O Si O O Si Si Si O Si O O O Si O Si O O O Si O O O Si O O O Hf O Hf O O Hf O O O O O Hf Hf O O O O O O Hf O Hf O O O O Hf O O O O O O Hf Hf Hf Hf O O Hf O O O Hf Hf O O O Hf O O O Hf Hf Hf O Hf O O O Hf Hf O O Hf O O O O O Hf Ti O Bi O O O O O O Ti O Ti Ti O O O Ti O O Bi O O Ti", "tags": "01001011010111000000111110000110010111011001010100001110001000111111111121122112221212221211211211112221111212112222212221212222212112111211211111111111111111111111111", "positions_angstrom": [[6.141, 8.973, 7.789], [10.084, 3.405, 12.286], [9.391, 1.949, 9.549], [10.166, 5.298, 6.743], [0.861, 7.735, 10.395], [6.963, 2.756, 8.902], [8.33, 3.191, 9.629], [3.648, 9.723, 13.579], [1.742, 6.793, 5.971], [4.503, 8.771, 10.942], [8.683, 5.002, 7.349], [8.975, 0.468, 11.627], [8.5, 3.564, 12.559], [4.708, 1.159, 17.523], [5.403, 3.307, 6.944], [3.148, 7.397, 8.148], [1.824, 9.548, 8.472], [3.17, 6.574, 6.743], [3.683, 3.306, 8.922], [4.172, 9.455, 9.538], [5.961, 9.207, 11.514], [8.037, 2.274, 13.418], [9.187, 6.805, 11.585], [3.431, 3.413, 10.51], [4.463, 7.192, 10.67], [0.199, 6.823, 6.493], [8.494, 9.266, 7.065], [4.538, 7.1, 6.015], [6.724, 8.22, 5.494], [3.937, 2.272, 11.566], [3.613, 7.642, 16.992], [7.877, 6.436, 7.128], [0.592, 8.653, 9.059], [1.809, 3.46, 10.642], [10.077, 9.801, 9.542], [9.041, 0.419, 10.021], [0.312, 6.953, 11.716], [6.44, 9.005, 13.06], [7.638, 0.006, 9.303], [7.766, 6.351, 12.241], [5.121, 9.146, 13.992], [3.407, 5.007, 6.995], [8.854, 4.558, 8.923], [1.044, 5.512, 11.897], [5.357, 8.448, 6.432], [8.069, 5.012, 13.143], [4.016, 9.436, 6.774], [5.198, 5.384, 18.861], [8.147, 7.855, 6.283], [7.968, 3.675, 6.664], [6.979, 1.038, 6.956], [7.304, 10.127, 7.777], [3.483, 2.344, 13.136], [5.227, 5.808, 10.404], [7.437, 10.171, 13.522], [4.506, 4.257, 7.91], [0.11, 7.644, 7.895], [5.345, 5.358, 8.824], [7.181, 7.557, 13.166], [3.329, 9.028, 8.223], [9.567, 7.525, 5.515], [6.842, 2.643, 7.292], [7.818, 3.447, 11.115], [1.987, 3.131, 13.152], [10.285, 5.077, 17.739], [8.606, 0.743, 13.181], [4.238, 4.712, 11.065], [3.495, 0.817, 13.641], [6.694, 5.977, 11.076], [1.078, 3.905, 12.019], [0.694, 7.667, 13.12], [3.397, 9.194, 12.05], [10.451, 3.904, 24.532], [3.718, 9.029, 18.365], [1.81, 5.639, 19.124], [10.449, 10.594, 23.006], [5.2, 9.476, 22.719], [6.723, 2.826, 20.285], [5.384, 6.837, 20.376], [5.199, 6.754, 22.52], [5.2, 4.224, 22.71], [6.947, 3.905, 24.529], [7.769, 9.197, 16.452], [8.699, 9.479, 22.714], [5.071, 1.637, 20.446], [6.949, 5.343, 23.0], [10.452, 6.71, 24.472], [10.447, 1.461, 24.483], [10.194, 10.772, 20.796], [1.698, 9.474, 22.715], [1.79, 8.567, 18.852], [2.104, 2.356, 15.932], [1.698, 8.002, 24.103], [3.413, 0.427, 20.864], [3.4, 4.359, 19.089], [8.7, 4.229, 22.718], [7.186, 3.503, 17.209], [3.778, 8.11, 20.223], [10.31, 5.533, 20.78], [7.074, 9.638, 19.314], [5.207, 1.503, 22.522], [8.699, 6.756, 22.517], [3.446, 9.15, 24.534], [6.921, 0.373, 20.907], [3.58, 5.664, 20.866], [3.318, 6.19, 14.576], [7.038, 4.339, 18.943], [1.699, 2.755, 24.108], [8.723, 7.006, 20.399], [5.199, 8.003, 24.106], [5.998, 6.383, 16.027], [1.341, 0.686, 18.906], [10.451, 5.341, 23.0], [3.45, 6.707, 24.476], [1.704, 6.751, 22.518], [10.448, 9.151, 24.53], [3.449, 10.588, 23.005], [10.558, 9.586, 19.143], [6.948, 6.711, 24.474], [6.95, 9.152, 24.532], [8.7, 1.509, 22.522], [1.837, 1.814, 20.466], [1.701, 4.222, 22.714], [5.81, 1.155, 16.406], [3.45, 3.902, 24.531], [3.45, 5.34, 23.001], [8.698, 8.006, 24.102], [5.201, 2.757, 24.104], [3.452, 1.46, 24.475], [8.712, 1.9, 20.44], [1.695, 1.502, 22.525], [7.017, 5.568, 20.888], [10.542, 8.044, 20.557], [6.95, 10.594, 23.007], [7.37, 7.332, 17.05], [10.602, 2.829, 20.752], [5.81, 8.174, 18.471], [8.7, 2.756, 24.109], [4.491, 2.496, 18.437], [8.894, 3.632, 19.352], [6.954, 1.462, 24.483], [1.699, 3.163, 18.804], [3.525, 3.02, 20.669], [1.906, 7.123, 20.401], [2.58, 3.89, 15.254], [0.95, 4.839, 14.964], [7.926, 1.678, 16.612], [3.395, 10.74, 17.257], [7.015, 8.161, 20.735], [4.118, 3.32, 14.247], [7.944, 6.179, 18.635], [10.612, 10.162, 17.014], [0.926, 7.322, 16.021], [0.183, 4.279, 19.393], [5.295, 10.697, 18.84], [1.898, 7.371, 14.514], [1.042, 1.422, 17.178], [8.823, 6.63, 15.85], [9.762, 0.512, 14.254], [10.129, 2.342, 17.13], [4.246, 6.211, 16.182], [8.297, 0.789, 18.723], [2.568, 9.05, 14.56], [9.654, 9.162, 15.402], [8.758, 8.559, 18.854], [3.383, 4.656, 16.825], [10.385, 5.753, 16.149]]}, "run_times": ["melt and quench of 2 cells with the learned potential PET-MAD, 64 runs (167 atoms): 2,158 to 6,281 s each on 4 vCPUs (AMD EPYC, Intel Xeon).", "r²SCAN relaxation, 128 runs (167 atoms): 103 to 1,185 s each on 16 vCPUs (AMD EPYC, Intel Xeon).", "HSE06 single point, 4 runs (167 atoms): 488 to 725 s each on 16 vCPUs (AMD EPYC, Intel Xeon)."]}